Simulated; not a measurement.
{"formula": "CeSiO4", "space_group": "I4_1/amd", "property": "effective masses", "method": {"name": "r²SCAN without spin–orbit coupling or phonons, as the bare bands' conductivity masses, averaged over each edge's carriers at 300 K", "program": "The DFT code and BoltzTraP2 26.3.1"}, "notes": ["A carrier's mass is the harmonic mean over directions.", "The distance to the next band is the least at one k-point, among the states within 0.1 eV of the edge.", "Coordinates of k are in the reciprocal axes of the conventional cell.", "The remaining notes are on the crystal's structure and ground state.", "The gap in r²SCAN is typically 20 to 30% too narrow, by our tests."], "caution": "Some of these results are doubtful; see the notes after them.", "structure": {"origin_choice": 2, "cell": {"a": 6.996, "c": 6.234}, "sites": [["Ce", "4a", 0, 0.75, 0.125], ["Si", "4b", 0, 0.25, 0.375], ["O", "16h", 0, 0.0712, 0.2066]], "relaxed_in": "r²SCAN", "starting_structure": "a measured one from the Crystallography Open Database"}, "values": {"electron_mass_mₑ": 37, "electron_masses_by_direction_mₑ": {"in the ab plane": 38, "along c": 33}, "electron_density_of_states_mass_mₑ": 36, "effective_density_of_conduction_states_at_300_K_per_cm3": 5.5e+21, "conduction_bottom_at": "zone-boundary point k = (1, 0, 0)", "distance_to_the_next_conduction_band_eV": 0.0, "hole_mass_mₑ": 2.1, "hole_masses_by_direction_mₑ": {"in the ab plane": 1.7, "along c": 4.3}, "hole_density_of_states_mass_mₑ": 8.3, "effective_density_of_valence_states_at_300_K_per_cm3": 6e+20, "valence_top_at": "near k = (0, 0, 0.2)", "distance_to_the_next_valence_band_eV": 0.0}, "ground_state": {"method": "r²SCAN", "program": "dft", "energy_above_hull_meV_per_atom": 22, "magnetic_order": "none"}, "notes_on_the_results": {"notes": ["Two bands meet at the conduction bottom.", "HSE06 puts the valence top at zone-boundary point k = (0.5, 0, 0.5), so the holes' masses may differ from these.", "The gap of these bands, 1.85 eV, is well under HSE06's with spin–orbit coupling, 3.09, so their edges may be other states than the real ones, or have other shapes.", "The conduction band may be cerium's 4f, which r²SCAN misplaces."], "on_the_method": {"known_error": "We have no test on bands as narrow as its electrons', whose masses depend strongly on the functional, and whose real carriers often hop as small polarons."}}, "run_times": {"this_property": ["r²SCAN single point with band energies, 3 runs (12 atoms, 4×4×4 k-mesh): from 5 s (bands at 1 k-point) to 10 s (bands at 40 k-points) on 4 vCPUs (AMD EPYC), summing to 23 s.", "r²SCAN single point with band energies, 4 runs (12 atoms, 4×4×4 k-mesh): from 9 s (bands at 230 k-points) to 13 s (bands at 320 k-points) on 16 vCPUs (AMD EPYC), summing to 45 s.", "BoltzTraP2, band interpolation and Boltzmann transport (12 atoms, 17 bands, 519 irreducible k-points): 43 s on 4 vCPUs (AMD EPYC).", "Together these used 16 vCPU-minutes."]}}